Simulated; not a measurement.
{"formula": "TiCr4Al", "space_group": "F-43m", "property": "electric field gradients and quadrupole couplings", "method": {"name": "r²SCAN", "program": "dft", "known_error": "In our tests on 74 crystals, 83 quadrupole couplings of various elements lay typically 10% from the measured ones, and within 25% four times in five, though small ones can be far off."}, "notes": ["The gradients are for atoms at rest. Vzz is the tensor's principal value of largest size. A coupling is the size of eQVzz/h, for the isotope's tabulated quadrupole moment Q (Stone, IAEA, INDC(NDS)-0833, 2021).", "The remaining notes are on the crystal's structure and ground state.", "r²SCAN puts the magnetic metals Cr, Fe and Co too low in energy beside many of their compounds, so one that has been made can seem unstable, most of all where that element is among its competing phases."], "values": {"sites": {"Ti": {"Vzz_1e21_V_per_m2": 0.0}, "Cr": {"Vzz_1e21_V_per_m2": -3.0, "asymmetry": 0.0, "Vzz_axis": "along ⟨111⟩", "isotope": "53Cr", "quadrupole_coupling_size_MHz": 10.9, "highest_NQR_line_MHz": 5.44}, "Al": {"Vzz_1e21_V_per_m2": 0.0}}}, "structure": {"cell": {"a": 6.766}, "sites": [["Ti", "4a", 0, 0, 0], ["Cr", "16e", 0.6242, 0.6242, 0.6242], ["Al", "4c", 0.25, 0.25, 0.25]], "relaxed_in": "r²SCAN", "starting_structure": "a calculated one from the Alexandria database"}, "ground_state": {"method": "r²SCAN", "program": "dft", "energy_above_hull_meV_per_atom": 271, "magnetic_order": "none"}, "notes_on_the_results": {"notes": ["Among the atoms of Cr, Vzz lies along 4 different directions.", "By Löwdin's projections, Cr's d orbitals hold 5.28 electrons, and dxy + dx²−y² − (dxz + dyz)/2 − dz² is −0.12, with z along the axis of Vzz. These counts move charge from anions to cations, so they compare only between sites with like neighbours, and to about 0.03 electron. A positive imbalance makes Vzz more positive, but uneven p orbitals, which aren't counted, often outweigh it."]}, "run_times": {"this_property": ["r²SCAN single point with electric field gradients, 2 runs (6 atoms): 14 s (13×13×13 k-mesh) and 22 s (17×17×17 k-mesh) on 4 vCPUs (AMD EPYC).", "r²SCAN single point (6 atoms, 11×11×11 k-mesh): 12 s on 4 vCPUs (AMD EPYC).", "Together these used 3.2 vCPU-minutes."]}}